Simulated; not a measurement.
{"formula": "RaMn2Cm2O7", "space_group": "I4/mmm", "property": "relaxed structure and formation energy", "method": {"name": "r²SCAN+U (U = 1.7 eV on Mn)", "program": "dft", "known_error": "On oxides and halides with a U in our tests, it missed measured formation enthalpies by 0.03 eV per atom and volumes by 1% on average."}, "notes": ["DFT took every step of the relaxation. No distortion of lower symmetry was looked for, except any that an order of spins or orbitals brings, so the crystal may be unstable against one.", "The values with spin–orbit coupling rest on a further run, with no atom moved and the spins started along c. All the others leave it out. With Pa to Cm we haven't tested the coupling's effect on the formation energy against measurement, and it can differ much between functionals and between programs.", "The hull is built from a list of measured and predicted phases of these elements, in the same method. Most of those were relaxed by a learned potential and then loosely by DFT, which in a few left the potential's cell as it was.", "The energies of the metals with a U, and of O₂, F₂ and Cl₂, each have a shift that is fitted to measured formation enthalpies.", "The density takes Cm's mass number as 247.", "The states at the Fermi level are averaged over about 0.1 eV.", "A label such as O1 counts that element's sites, in the structure's order.", "Our list of phases has no other structure of this formula, so none was compared.", "Nearly all the compounds of Cm and Ra from which the hull is built are copies of like elements' compounds, so a missing competing phase is likelier than usual.", "Radium and curium have no stable isotopes, so this crystal is radioactive.", "r²SCAN+U can choose the wrong magnetic order, or give one to a crystal that really has none."], "caution": "Some of these results are doubtful; see the notes after them.", "structure": {"cell": {"a": 3.944, "c": 20.395}, "sites": [["Ra", "2a", 0, 0, 0], ["Mn", "4e", 0, 0, 0.3977], ["Cm", "4e", 0, 0, 0.1827], ["O", "2b", 0, 0, 0.5], ["O", "4e", 0, 0, 0.293], ["O", "8g", 0, 0.5, 0.1107]], "relaxed_in": "r²SCAN+U (U = 1.7 eV on Mn)", "before_relaxation": {"source": "a guess, made by putting other elements into another crystal's structure, with its cell estimated from like compounds, by learned potentials and a fit to DFT's volumes", "space_group": "I4/mmm", "cell": {"a": 3.876, "c": 20.482}, "sites": [["Ra", "2a", 0, 0, 0], ["Mn", "4e", 0, 0, 0.3986], ["Cm", "4e", 0, 0, 0.1828], ["O", "2b", 0, 0, 0.5], ["O", "4e", 0, 0, 0.2925], ["O", "8g", 0, 0.5, 0.1104]]}}, "values": {"formation_energy_eV_per_atom": -2.861, "energy_above_hull_meV_per_atom": 21, "band_gap_eV": 0.0, "states_at_fermi_level_per_eV_per_atom": 0.08, "unenhanced_sommerfeld_coefficient_mJ_per_K2_per_mol_of_atoms": 0.18, "density_g_per_cm3": 9.86, "volume_Å3_per_atom": 13.22, "magnetic_order": "antiferromagnetic", "kind_of_order_is_decided_in_this_method": false, "net_moment_μB_per_formula_unit": 0.0, "formation_energy_with_spin_orbit_eV_per_atom": -2.849, "band_gap_with_spin_orbit_eV": 0.0, "states_at_fermi_level_with_spin_orbit_per_eV_per_atom": 0.08, "dimensions_of_bonding": 3, "is_polar": false, "nearest_neighbours_Å": {"Mn–O": 1.98, "Cm–O": 2.25, "Ra–O": 2.79}, "neighbours": {"Ra": "12 O (4 at 2.79 and 8 at 3.00 Å) [RaO₁₂ cuboctahedron]", "Mn": "6 O (4 at 1.98, 1 at 2.09 and 1 at 2.14 Å) [MnO₆ octahedron, angles 85 to 95°]", "Cm": "9 O (1 at 2.25, 4 at 2.46 and 4 at 2.83 Å)", "O1": "2 Mn at 2.09 Å (180° apart) and 4 Ra at 2.79 Å", "O2": "1 Mn at 2.14 Å and 5 Cm (1 at 2.25 and 4 at 2.83 Å)", "O3": "2 Mn at 1.98 Å (170° apart), 2 Cm at 2.46 Å and 2 Ra at 3.00 Å"}, "shortest_distances_of_other_pairs_Å": {"Mn–Cm": 3.24, "Ra–Mn": 3.48, "Ra–Cm": 3.73, "Cm–Cm": 3.91, "Ra–Ra": 3.94, "Mn–Mn": 3.94}, "lowest_mixture_of_other_formulas": [{"formula": "RaMn2CmO5", "space_group": "P4/mmm", "share_of_atoms": 0.375, "formation_energy_eV_per_atom": -2.705, "structure_is_by_analogy": true}, {"formula": "Cm2O3", "space_group": "Ia-3", "share_of_atoms": 0.208, "formation_energy_eV_per_atom": -3.588, "structure_is_by_analogy": true}, {"formula": "MnCmO3", "space_group": "Pnma", "share_of_atoms": 0.208, "formation_energy_eV_per_atom": -2.889, "structure_is_by_analogy": true}, {"formula": "RaMnO3", "space_group": "P6_3/mmc", "share_of_atoms": 0.208, "formation_energy_eV_per_atom": -2.487, "structure_is_by_analogy": true}], "energy_above_that_mixture_meV_per_atom": 21}, "notes_on_the_results": {"notes": ["Through its 12 O, Ra shares faces with 4 Ra, 8 Mn and 2 Cm, and corners with 4 Ra and 8 Cm. Through its 6 O, Mn shares faces with 4 Ra and 4 Cm, and corners with 5 Mn (Mn–O–Mn 170 to 180°) and 1 Cm. Through its 9 O, Cm shares faces with 1 Ra, 4 Mn and 4 Cm, edges with 4 Cm, and corners with 4 Ra, 1 Mn and 4 Cm.", "The formation energy is relative to bcc Ra, Mn's fitted energy, antiferromagnetic distorted double hcp Cm and O₂'s fitted energy.", "The relaxed crystal is itself among the listed phases, one built by analogy with a form of BaNd₂Mn₂O₇.", "Occupations of the d shells' natural orbitals, out of 1 for each spin, with U = 1.7 eV on Mn: Mn, majority 0.99 × 3, 0.83, 0.71 and minority 0.19, 0.17, 0.08, 0.07 × 2.", "The electrons with a U may settle in several states, and this is the lowest that a search found in this cell.", "The crystal comes out as a metal with its U, which suits insulators: a U favours moments, and an order of charges or orbitals that would open a gap can be missed."]}, "run_times": {"relaxation_and_ground_state": ["r²SCAN+U single point, 19 runs (spin-polarised): from 27 s (24 atoms, 25 k-points, light settings) to 2.1 min (24 atoms, 64 k-points, light settings) on 4 vCPUs (Intel Xeon), summing to 18 min.", "r²SCAN+U single point, 12 runs (spin-polarised): from 19 s (24 atoms, 100 k-points, light settings) to 55 s (12 atoms, 784 k-points) on 16 vCPUs, summing to 8.5 min.", "r²SCAN+U search for the lowest filling of the orbitals, 2 runs (spin-polarised, light settings): 27 s (24 atoms, 16 k-points) and 1.7 min (12 atoms, 25 k-points) on 4 vCPUs (Intel Xeon).", "r²SCAN+U relaxation, 7 runs (spin-polarised): from 58 s (12 atoms, 784 k-points, 6 steps) to 9.8 min (24 atoms, 392 k-points, 5 steps) on 16 vCPUs, summing to 26 min.", "r²SCAN+U single point with band energies (24 atoms, 392 k-points, bands at 96 k-points, spin-polarised): 1.9 min on 16 vCPUs (Intel Xeon).", "r²SCAN+U single point with density of states (24 atoms, 98 k-points, 784-point k-mesh for the density of states, spin-polarised): 63 s on 16 vCPUs (Intel Xeon).", "r²SCAN+U+SOC single point with density of states (24 atoms, 98 k-points, 784-point k-mesh for the density of states): 16 min on 16 vCPUs (Intel Xeon).", "Together these used 16 vCPU-hours."]}}